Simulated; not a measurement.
{"formula": "SrMn(AsO4)2", "space_group": "C2/m", "property": "electric field gradients and quadrupole couplings", "method": {"name": "r²SCAN+U (U = 1.7 eV on Mn)", "program": "dft", "known_error": "In our tests on 74 crystals, none a known magnet or with a U, 83 quadrupole couplings lay typically 10% from the measured ones, but small ones can be far off, and in four salts with nearly degenerate d orbitals Fe's Mössbauer splittings were mostly 1.6 to 3 times too large."}, "notes": ["The gradients are for atoms at rest. Vzz is the tensor's principal value of largest size. A coupling is the size of eQVzz/h, for the isotope's tabulated quadrupole moment Q (Stone, IAEA, INDC(NDS)-0833, 2021). A site's number counts its element's sites in the structure's order.", "The gradients are those of the magnetic state, whose order, uneven filling of the orbitals or slight distortion can give a site a gradient or an asymmetry that the structure's symmetry forbids. Where it makes a site's atoms differ, the largest is given. An NQR line leaves out the hyperfine field of that order, which would split it.", "The remaining notes are on the crystal's structure and ground state.", "In our tests on oxides, the gap in r²SCAN with a U missed measured ones by 0.5 eV on average, and was about as often too wide as too narrow.", "r²SCAN+U can choose the wrong magnetic order, or give one to a crystal that really has none."], "structure": {"cell": {"a": 8.001, "b": 5.353, "c": 7.369, "beta": 93.81}, "sites": [["Sr", "2a", 0, 0, 0], ["Mn", "2c", 0, 0, 0.5], ["As", "4i", 0.3694, 0, 0.7036], ["O", "4i", 0.2325, 0, 0.5203], ["O", "4i", 0.3058, 0, 0.9128], ["O", "8j", 0.0046, 0.2423, 0.3104]], "relaxed_in": "r²SCAN+U (U = 1.7 eV on Mn)", "starting_structure": "a calculated one from the Alexandria database"}, "values": {"sites": {"Sr": {"Vzz_1e21_V_per_m2": -8.86, "asymmetry": 0.31, "isotope": "87Sr", "quadrupole_coupling_size_MHz": 65.4, "highest_NQR_line_MHz": 10.8}, "Mn": {"Vzz_1e21_V_per_m2": -3.26, "asymmetry": 0.24, "isotope": "55Mn", "quadrupole_coupling_size_MHz": 26.0, "highest_NQR_line_MHz": 7.7}, "As": {"Vzz_1e21_V_per_m2": -7.34, "asymmetry": 0.05, "Vzz_axis": "towards a neighbouring O", "isotope": "75As", "quadrupole_coupling_size_MHz": 55.2, "highest_NQR_line_MHz": 27.6}, "O1": {"Vzz_1e21_V_per_m2": 14.2, "asymmetry": 0.64, "isotope": "17O", "quadrupole_coupling_size_MHz": 8.82, "highest_NQR_line_MHz": 2.48}, "O2": {"Vzz_1e21_V_per_m2": 13.7, "asymmetry": 0.06, "isotope": "17O", "quadrupole_coupling_size_MHz": 8.45, "highest_NQR_line_MHz": 2.53}, "O3": {"Vzz_1e21_V_per_m2": 12.7, "asymmetry": 0.6, "isotope": "17O", "quadrupole_coupling_size_MHz": 7.89, "highest_NQR_line_MHz": 2.23}}}, "ground_state": {"method": "r²SCAN+U", "program": "dft", "energy_above_hull_meV_per_atom": 32, "magnetic_order": "antiferromagnetic"}, "notes_on_the_results": {"notes": ["By Löwdin's projections, As's p orbital along the axis of Vzz holds 0.65 electrons, and the two across it 0.66 each on average. These counts move charge from anions to cations, so they compare only between sites with like neighbours, and to about 0.03 electron. In our tests an imbalance of under 0.2 electron followed the gradient poorly."]}, "run_times": {"this_property": ["r²SCAN+U single point with electric field gradients (24 atoms, 128 k-points, spin-polarised): 36 s on 16 vCPUs (AMD EPYC).", "r²SCAN+U single point (24 atoms, 128 k-points, spin-polarised): 39 s on 16 vCPUs (AMD EPYC).", "Together these used 20 vCPU-minutes."]}}